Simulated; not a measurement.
{"formula": "LaRhSi2", "space_group": "Cmcm", "property": "Raman spectrum", "method": {"name": "harmonic modes at Γ, from force constants by perturbation theory in r²SCAN", "program": "The DFT code, with our own scripts for the modes and their symmetries", "known_error": "In our tests on 8 metals, half of 23 measured Raman lines were met within 2.1%, but three were 13 to 15% off."}, "notes": ["Only a few kinds of bond are examined in naming a mode's motion, so it may also stretch others.", "The lines' areas aren't calculated.", "The k-points can move a metal's low modes far: in our tests a denser mesh raised one by half in one metal, and made a large imaginary one real in another."], "caution": "Some of these results are doubtful; see the notes after them.", "values": {"lines_allowed_by_symmetry": 12, "strongest_line_cm-1": null, "strongest_line_percent_of_area": null, "strongest_line_efficiency_1e-9_per_cm_per_sr": null, "total_efficiency_1e-9_per_cm_per_sr": null, "lines": [{"frequency_cm-1": 81, "symmetry": "B1g", "kinetic_energy_and_motion": "Rh 77%, Si 23%"}, {"frequency_cm-1": 83, "symmetry": "B3g", "kinetic_energy_and_motion": "Rh 78%, Si 22%"}, {"frequency_cm-1": 101, "symmetry": "B3g", "kinetic_energy_and_motion": "La 96%"}, {"frequency_cm-1": 103, "symmetry": "B1g", "kinetic_energy_and_motion": "La 90%"}, {"frequency_cm-1": 121, "symmetry": "Ag", "kinetic_energy_and_motion": "La 98%"}, {"frequency_cm-1": 182, "symmetry": "Ag", "kinetic_energy_and_motion": "Rh 92%"}, {"frequency_cm-1": 192, "symmetry": "B1g", "kinetic_energy_and_motion": "Si 92%"}, {"frequency_cm-1": 284, "symmetry": "B3g", "kinetic_energy_and_motion": "Si 96%; stretches Si–Si"}, {"frequency_cm-1": 285, "symmetry": "Ag", "kinetic_energy_and_motion": "Si 100%; stretches Rh–Si"}, {"frequency_cm-1": 288, "symmetry": "B1g", "kinetic_energy_and_motion": "Si 75%, Rh 23%; stretches Rh–Si"}, {"frequency_cm-1": 325, "symmetry": "B3g", "kinetic_energy_and_motion": "Si 78%, Rh 21%; stretches Rh–Si"}, {"frequency_cm-1": 363, "symmetry": "Ag", "kinetic_energy_and_motion": "Si 94%; stretches Rh–Si"}], "optical_modes_by_where_symmetry_allows_them": {"Raman": "4Ag + 4B1g + 4B3g", "infrared": "3B1u + 3B2u + 3B3u"}}, "structure": {"cell": {"a": 4.339, "b": 16.95, "c": 4.205}, "sites": [["La", "4c", 0, 0.1058, 0.25], ["Rh", "4c", 0, 0.3192, 0.25], ["Si", "4c", 0, 0.4598, 0.25], ["Si", "4c", 0, 0.7505, 0.25]], "relaxed_in": "r²SCAN", "starting_structure": "a calculated one from the Open Quantum Materials Database"}, "ground_state": {"method": "r²SCAN", "program": "dft", "energy_above_hull_meV_per_atom": 5, "magnetic_order": "none"}, "notes_on_the_results": {"notes": ["In r²SCAN the crystal has no gap, so any laser would be in resonance.", "A separate calculation of its harmonic spectrum, by frozen waves, found no imaginary mode at its own wavevectors."]}, "run_times": {"this_property": ["r²SCAN DFPT Γ-point phonons with their ground state (8 atoms, 540 k-points): 4.7 min on 16 vCPUs (AMD EPYC)."]}}